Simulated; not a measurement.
{"formula": "TiPd2In2", "space_group": "Pmmn", "property": "electric field gradients and quadrupole couplings", "method": {"name": "r²SCAN", "program": "our DFT code", "known_error": "In our tests on 74 crystals, 83 quadrupole couplings of various elements lay typically 10% from the measured ones, and within 25% four times in five, though small ones can be far off."}, "notes": ["The gradients are for atoms at rest. Vzz is the tensor's principal value of largest size. A coupling is the size of eQVzz/h, for the isotope's tabulated quadrupole moment Q (Stone, IAEA, INDC(NDS)-0833, 2021). A site's number counts its element's sites in the structure's order.", "Spin–orbit coupling is left out, which can move the gradients at and beside In. In our tests it moved some heavy elements' by next to nothing, and Bi's in Bi₂Se₃ by over half."], "caution": "Some of these results are doubtful; see the notes after them.", "structure": {"origin_choice": 2, "cell": {"a": 4.463, "b": 4.544, "c": 9.395}, "sites": [["Ti", "2a", 0.25, 0.25, 0.1689], ["Pd", "2b", 0.25, 0.75, 0.0029], ["Pd", "2b", 0.25, 0.75, 0.6773], ["In", "2a", 0.25, 0.25, 0.4978], ["In", "2a", 0.25, 0.25, 0.8274]], "relaxed_in": "r²SCAN", "starting_structure": "a calculated one from the Alexandria database"}, "values": {"sites": {"Ti": {"Vzz_1e21_V_per_m2": -3.78, "asymmetry": 0.68, "isotope": "49Ti", "quadrupole_coupling_size_MHz": 22.6, "highest_NQR_line_MHz": 4.6}, "Pd1": {"Vzz_1e21_V_per_m2": 1.72, "asymmetry": 0.51, "isotope": "105Pd", "quadrupole_coupling_size_MHz": 27.4, "highest_NQR_line_MHz": 7.87}, "Pd2": {"Vzz_1e21_V_per_m2": 4.27, "asymmetry": 0.18, "isotope": "105Pd", "quadrupole_coupling_size_MHz": 68.1, "highest_NQR_line_MHz": 20.3}, "In1": {"Vzz_1e21_V_per_m2": -7.28, "asymmetry": 0.04, "Vzz_axis": "along c (along its bonds to In and Ti)", "isotope": "115In", "quadrupole_coupling_size_MHz": 136, "highest_NQR_line_MHz": 22.7}, "In2": {"Vzz_1e21_V_per_m2": -9.63, "asymmetry": 0.17, "Vzz_axis": "along b", "isotope": "115In", "quadrupole_coupling_size_MHz": 180, "highest_NQR_line_MHz": 29.9}}}, "ground_state": {"method": "r²SCAN", "program": "our DFT code", "energy_above_hull_meV_per_atom": 43, "magnetic_order": "none"}, "notes_on_the_results": {"notes": ["By Löwdin's projections, In1's p orbital along the axis of Vzz holds 0.79 electrons, and the two across it 0.65 each on average; In2's p orbital along the axis of Vzz holds 0.92 electrons, and the two across it 0.77 each on average. These counts move charge from anions to cations, so they compare only between sites with like neighbours, and to about 0.03 electron. In our tests an imbalance of under 0.2 electron followed the gradient poorly.", "The gradient at Pd1 and Pd2 is what is left of large parts that cancel. In our repeats of gradients over 0.3 × 10²¹ V/m² that passed our other checks, our DFT code's and VASP's sizes differed by over a quarter at 3 of 36 sites of Pd and 12 of 55 of Pt.", "At Ti, Pd1 and Pd2, a coarser mesh of k-points may change the gradient by up to a quarter, or by 0.04 × 10²¹ V/m² where it is small."]}, "run_times": {"this_property": ["Our DFT code, r²SCAN single point with electric field gradients, 2 runs (10 atoms): 15 s (990 k-points) and 28 s (2,028 k-points) on 16 vCPUs (AMD EPYC).", "Our DFT code, r²SCAN single point (10 atoms, 486 k-points): 55 s on 4 vCPUs (AMD EPYC).", "Together these used 15 vCPU-minutes."]}}